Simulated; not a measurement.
{"material": "amorphous SiO₂/largely crystalline HfO₂ with an oxide layer of 50% Al and 50% Eu", "family": "dipole layers between amorphous silica and largely crystalline hafnia", "design": {"dopant": "Eu", "codopant": "Al", "share": 50}, "added_cations_1e14_per_cm2": {"Al": 3.63, "Eu": 3.63}, "method": "Learned potentials made this structure. NEP89 quenched the two films, and PET-MAD relaxed them, and then, with every mass set to 25 u, melted the middle of the stack at 5000 K, held it at 3200 K for 4.5 ps, cooled it to 1400 K in 9 ps and then to 100 K, and relaxed it. r²SCAN in VASP at 420 eV (PAW, Γ point, dipole correction) then relaxed it for up to 12 steps, towards 0.12 eV/Å. Atoms tagged 0 stayed where the potentials put them, and those tagged 2 moved as one body. A threshold shift is the vacuum step of a blank, which is the same stack with a layer of HfO₂, less this stack's. The learned potential is poor for open 4f shells, so it melted Y in place of Eu, and only the DFT relaxation tells the two apart. There Eu is trivalent, with its 4f electrons held in the core, so their levels are left out of the gap. Our DFT code has no PAW file of Eu, Gd or Yb with 4f in the core, so VASP calculated these cells. The undoped ones are our DFT code's.", "check_against_measurements": "This method missed its check: for six elements, differences between mean shifts were 0.32 V off, where 0.25 was allowed and predicting no change gives 0.44. That supports a large change's direction, and not its size. The other quantities are unchecked. Measured with Al alone, in other stacks: +40 mV for each 10¹⁴/cm² (Suarez-Segovia et al., IEEE Electron Device Letters), and +0.12 V for 0.56 nm of its oxide (Zheng et al., IEEE Transactions on Electron Devices, 2022). No measured shift was compared for Eu.", "limits": "There is no silicon channel, gate metal or fixed charge, and the layer was put at the interface by hand. The potentials have no explicit long-range electrostatics. PET-MAD's energies favour large dipoles more than r²SCAN's do, so it probably exaggerates differences between layers. The slab's free faces can set its gap. The melt's height is fixed by an assumed volume for each oxide, which the added thickness mostly repeats.", "note": "This is one small glass. Its step scatters from glass to glass by 0.6 to 1.2 V, depending on the layer, so only the mean of many is a prediction. A state's shares are of its weight inside VASP's PAW spheres, and another division would give other shares.", "zero_of_the_shifts": "The blank only adds HfO₂ to HfO₂, which should shift nothing, yet its vacuum step lies 0.26 ± 0.05 V from that of the stack with no layer, for an unknown cause. So the zero of these shifts is unsure by about that much, and those from the blank were mostly more negative than the measured ones. This layer's mean shift is negative from the blank and positive from the stack with no layer, so the calculation doesn't show which way it moves a threshold.", "threshold_shift_of_all_cells_V": {"mean": -0.202, "standard_error": 0.072, "cells": 128, "mean_from_the_stack_with_no_layer": 0.062}, "r2SCAN": {"vacuum_step_hafnia_less_silica_eV": -0.493, "slab_gap_eV": 4.248, "highest_filled_state_shares": {"O": 0.91, "Si": 0.0, "Hf": 0.05, "Eu": 0.03, "Al": 0.0}, "lowest_empty_state_shares": {"O": 0.46, "Si": 0.48, "Hf": 0.05, "Eu": 0.01, "Al": 0.0}, "threshold_shift_V": -0.773, "largest_force_left_eV_per_angstrom": 0.082, "dopants": {"Al": {"effective_coordination_number": 4.11, "oxygen_bond_angstrom": 1.791, "share_of_its_oxygens_on_Si": 0.07, "share_of_its_oxygens_on_Hf": 0.8}, "Eu": {"effective_coordination_number": 6.35, "oxygen_bond_angstrom": 2.358, "share_of_its_oxygens_on_Si": 0.45, "share_of_its_oxygens_on_Hf": 0.7}}, "Si_O_Si_bridges": 41, "oxygens_on_one_Si": 14, "O_O_bonds": 0}, "structure_from_the_learned_potentials": {"cell_angstrom": [10.5, 10.5, 29.0], "elements": "O O Si O O O O O O Si Si O Si Si Si O O O Si O O O Si O O O Si Si O O Si O O O Si O Si O O Si O O O O O Si O Si O Si Si O O Si Si Si O O O O O Si O O O O Si Si O O O O Hf O O Hf Hf O O Hf O O O Hf O O O O O O O O O Hf O O O Hf Hf O O Hf O Hf O O Hf O Hf O Hf O O O Hf O Hf Hf O O O O O Hf Hf O Hf Hf Hf Hf O O O O O O Hf O O O O Hf O O Eu O O O O Eu O Eu Al O O O O O Al Eu O Al Al O", "tags": "01111011100000101111101111100001011011100010001001100011011011101101010121122121111122211211222211222111122221212111122222112112111111221122222211111111111111111111", "positions_angstrom": [[4.499, 5.243, 8.133], [4.99, 4.37, 10.781], [2.261, 7.51, 13.37], [2.838, 8.404, 12.103], [0.976, 7.566, 17.833], [5.368, 9.921, 7.963], [6.962, 7.5, 17.608], [10.31, 0.099, 10.119], [8.392, 5.924, 11.084], [0.792, 3.009, 8.784], [7.914, 2.068, 6.509], [8.447, 5.785, 8.643], [2.76, 0.124, 5.769], [0.438, 2.083, 5.999], [8.358, 6.925, 9.807], [2.792, 8.955, 5.356], [0.375, 4.799, 11.672], [9.58, 8.016, 9.976], [9.405, 5.376, 12.237], [7.05, 7.965, 9.644], [9.416, 6.541, 13.311], [0.823, 3.657, 5.614], [3.883, 9.099, 15.156], [6.264, 0.452, 9.926], [8.012, 9.784, 11.196], [9.779, 1.777, 11.949], [4.64, 3.681, 12.285], [3.788, 9.513, 8.157], [1.086, 4.467, 8.065], [6.609, 2.054, 5.504], [2.963, 7.455, 6.186], [4.44, 9.98, 13.917], [4.731, 3.863, 5.879], [4.362, 6.955, 10.304], [4.155, 5.407, 9.782], [4.02, 1.155, 5.351], [2.017, 4.827, 11.714], [10.154, 9.138, 12.38], [0.498, 2.685, 13.977], [8.201, 5.135, 7.186], [9.337, 1.757, 5.756], [6.716, 5.608, 6.617], [1.474, 2.266, 10.096], [8.079, 3.522, 7.214], [2.84, 0.066, 7.388], [6.01, 0.874, 8.379], [3.491, 9.43, 9.759], [5.057, 2.26, 6.037], [9.622, 5.495, 6.416], [10.427, 1.678, 10.496], [6.671, 9.39, 10.408], [3.342, 8.028, 7.664], [1.396, 0.926, 5.309], [5.08, 5.308, 6.604], [9.553, 2.612, 13.311], [7.574, 6.392, 16.589], [7.493, 1.018, 7.7], [5.485, 2.292, 12.676], [2.319, 6.018, 12.775], [1.676, 6.366, 6.203], [2.584, 5.132, 10.2], [3.966, 8.408, 10.929], [9.781, 2.804, 9.482], [4.261, 6.503, 5.806], [5.428, 9.06, 11.445], [8.768, 4.03, 12.956], [0.707, 5.04, 6.553], [9.586, 9.377, 10.913], [0.707, 1.94, 7.581], [2.974, 3.602, 12.264], [5.08, 1.998, 7.65], [8.418, 1.909, 14.232], [9.158, 4.755, 22.152], [5.732, 5.105, 19.972], [10.07, 4.15, 16.086], [3.907, 2.168, 23.258], [7.407, 2.169, 23.26], [8.88, 2.202, 19.366], [5.656, 6.117, 23.633], [0.868, 0.292, 16.2], [9.178, 7.527, 19.6], [5.748, 7.646, 19.691], [9.712, 9.996, 15.406], [8.124, 0.929, 16.156], [0.403, 8.891, 21.876], [9.159, 3.313, 23.682], [3.906, 8.89, 21.873], [7.513, 9.403, 13.883], [2.212, 10.488, 19.988], [3.911, 6.169, 21.674], [7.577, 2.801, 16.915], [5.061, 8.72, 16.159], [7.401, 8.889, 21.875], [9.151, 10.003, 22.159], [7.405, 6.171, 21.674], [9.152, 0.869, 23.632], [2.045, 7.618, 20.089], [9.291, 8.44, 14.036], [5.654, 10.007, 22.162], [7.411, 3.64, 21.866], [2.156, 3.31, 23.676], [0.199, 0.891, 19.552], [5.824, 2.258, 19.478], [5.589, 9.018, 18.076], [9.191, 4.943, 19.988], [0.407, 6.171, 21.673], [5.659, 4.757, 22.151], [5.655, 0.872, 23.638], [0.403, 7.414, 23.262], [3.411, 2.911, 18.449], [3.905, 7.415, 23.262], [2.012, 2.081, 16.133], [9.151, 8.559, 23.687], [5.568, 10.254, 19.926], [9.45, 3.621, 17.993], [9.893, 1.58, 16.984], [7.399, 0.928, 19.571], [0.405, 2.167, 23.256], [2.154, 6.115, 23.629], [3.909, 3.639, 21.864], [2.155, 0.868, 23.629], [0.403, 0.92, 21.673], [7.984, 5.295, 17.818], [7.532, 6.491, 19.591], [7.401, 7.414, 23.263], [0.643, 5.016, 18.116], [6.126, 0.266, 13.448], [2.154, 10.002, 22.157], [4.08, 1.17, 19.56], [0.364, 6.489, 19.58], [0.797, 2.685, 18.965], [4.221, 0.609, 17.641], [2.327, 5.039, 20.056], [9.094, 10.269, 20.067], [3.912, 0.92, 21.675], [2.154, 8.558, 23.685], [3.941, 6.633, 19.571], [0.964, 7.797, 14.296], [7.402, 0.92, 21.676], [0.407, 3.64, 21.862], [5.652, 8.562, 23.691], [2.158, 4.754, 22.151], [9.155, 6.117, 23.631], [5.657, 3.315, 23.677], [4.148, 5.526, 15.505], [2.515, 9.775, 15.684], [3.482, 7.58, 14.514], [5.067, 4.632, 13.549], [6.48, 5.504, 15.775], [6.592, 3.376, 14.705], [8.826, 7.044, 15.797], [5.749, 3.979, 18.1], [1.98, 8.824, 18.747], [6.277, 1.136, 15.17], [2.076, 4.891, 15.483], [4.119, 5.63, 17.798], [3.682, 8.448, 18.434], [7.222, 10.462, 17.747], [3.656, 2.091, 16.807], [0.47, 6.308, 16.152], [4.729, 3.302, 16.106], [1.062, 3.457, 15.414], [1.98, 3.948, 18.766], [0.883, 10.14, 18.042]]}, "structure_after_r2SCAN": {"cell_angstrom": [10.5, 10.5, 29.0], "elements": "O O Si O O O O O O Si Si O Si Si Si O O O Si O O O Si O O O Si Si O O Si O O O Si O Si O O Si O O O O O Si O Si O Si Si O O Si Si Si O O O O O Si O O O O Si Si O O O O Hf O O Hf Hf O O Hf O O O Hf O O O O O O O O O Hf O O O Hf Hf O O Hf O Hf O O Hf O Hf O Hf O O O Hf O Hf Hf O O O O O Hf Hf O Hf Hf Hf Hf O O O O O O Hf O O O O Hf O O Eu O O O O Eu O Eu Al O O O O O Al Eu O Al Al O", "tags": "01111011100000101111101111100001011011100010001001100011011011101101010121122121111122211211222211222111122221212111122222112112111111221122222211111111111111111111", "positions_angstrom": [[4.499, 5.243, 8.133], [5.193, 4.482, 10.742], [2.545, 7.67, 13.354], [3.008, 8.557, 12.075], [1.495, 7.842, 17.824], [5.368, 9.921, 7.963], [7.427, 7.74, 17.541], [10.414, 0.136, 10.074], [8.633, 5.943, 11.084], [0.792, 3.009, 8.784], [7.914, 2.068, 6.509], [8.447, 5.785, 8.643], [2.76, 0.124, 5.769], [0.438, 2.083, 5.999], [8.478, 6.935, 9.804], [2.792, 8.955, 5.356], [0.629, 4.88, 11.756], [9.702, 8.04, 9.929], [9.666, 5.503, 12.267], [7.183, 7.984, 9.654], [9.694, 6.718, 13.273], [0.823, 3.657, 5.614], [4.283, 9.284, 15.101], [6.335, 0.458, 9.913], [8.153, 9.827, 11.169], [10.075, 1.837, 12.008], [4.942, 3.834, 12.283], [3.788, 9.513, 8.157], [1.086, 4.467, 8.065], [6.609, 2.054, 5.504], [2.963, 7.455, 6.186], [4.858, 10.177, 13.882], [4.731, 3.863, 5.879], [4.453, 7.026, 10.241], [4.272, 5.464, 9.774], [4.02, 1.155, 5.351], [2.267, 4.928, 11.781], [10.371, 9.217, 12.304], [0.854, 2.826, 13.997], [8.201, 5.135, 7.186], [9.337, 1.757, 5.756], [6.716, 5.608, 6.617], [1.574, 2.294, 10.046], [8.079, 3.522, 7.214], [2.84, 0.066, 7.388], [6.01, 0.874, 8.379], [3.539, 9.487, 9.752], [5.057, 2.26, 6.037], [9.622, 5.495, 6.416], [10.569, 1.685, 10.514], [6.798, 9.415, 10.407], [3.342, 8.028, 7.664], [1.396, 0.926, 5.309], [5.08, 5.308, 6.604], [9.911, 2.735, 13.332], [8.043, 6.624, 16.548], [7.493, 1.018, 7.7], [5.827, 2.464, 12.665], [2.59, 6.166, 12.781], [1.676, 6.366, 6.203], [2.728, 5.164, 10.227], [4.104, 8.477, 10.89], [9.827, 2.801, 9.542], [4.261, 6.503, 5.806], [5.562, 9.054, 11.404], [9.076, 4.148, 13.032], [0.707, 5.04, 6.553], [9.724, 9.398, 10.869], [0.707, 1.94, 7.581], [3.27, 3.736, 12.33], [5.08, 1.998, 7.65], [8.777, 2.007, 14.224], [9.714, 5.032, 22.089], [6.286, 5.394, 19.941], [10.557, 4.34, 16.1], [4.462, 2.446, 23.195], [7.962, 2.447, 23.197], [9.389, 2.438, 19.312], [6.211, 6.395, 23.57], [1.301, 0.503, 16.155], [9.694, 7.774, 19.558], [6.272, 7.924, 19.628], [10.143, 10.203, 15.365], [8.588, 1.159, 16.162], [0.958, 9.169, 21.813], [9.715, 3.59, 23.619], [4.462, 9.168, 21.81], [7.881, 9.599, 13.898], [2.754, 10.746, 19.938], [4.466, 6.447, 21.611], [8.076, 3.02, 16.887], [5.453, 8.844, 16.1], [7.956, 9.167, 21.812], [9.706, 10.281, 22.096], [7.96, 6.448, 21.611], [9.707, 1.147, 23.569], [2.574, 7.887, 20.06], [9.632, 8.629, 14.05], [6.21, 10.285, 22.099], [7.966, 3.918, 21.803], [2.711, 3.588, 23.613], [0.722, 1.157, 19.492], [6.349, 2.476, 19.464], [6.079, 9.263, 17.995], [9.736, 5.193, 19.926], [0.962, 6.449, 21.61], [6.214, 5.035, 22.088], [6.211, 1.15, 23.576], [0.959, 7.692, 23.199], [3.904, 3.111, 18.416], [4.46, 7.693, 23.199], [2.491, 2.262, 16.079], [9.706, 8.836, 23.624], [6.105, 10.495, 19.877], [9.966, 3.889, 18.01], [10.372, 1.77, 16.958], [7.927, 1.153, 19.532], [0.96, 2.445, 23.193], [2.71, 6.393, 23.566], [4.464, 3.917, 21.801], [2.71, 1.146, 23.566], [0.958, 1.198, 21.61], [8.505, 5.56, 17.774], [8.036, 6.77, 19.542], [7.957, 7.692, 23.2], [1.172, 5.282, 18.102], [6.54, 0.506, 13.502], [2.71, 10.28, 22.094], [4.62, 1.391, 19.517], [0.895, 6.763, 19.544], [1.295, 2.958, 18.9], [4.755, 0.824, 17.595], [2.867, 5.296, 20.014], [9.641, 10.535, 20.012], [4.468, 1.198, 21.612], [2.71, 8.836, 23.622], [4.456, 6.916, 19.546], [1.27, 8.009, 14.272], [7.958, 1.198, 21.613], [0.962, 3.918, 21.799], [6.207, 8.839, 23.628], [2.714, 5.032, 22.088], [9.71, 6.395, 23.568], [6.213, 3.592, 23.614], [4.605, 5.814, 15.484], [2.934, 9.968, 15.658], [3.806, 7.793, 14.444], [5.429, 4.843, 13.473], [6.969, 5.727, 15.726], [7.032, 3.615, 14.643], [9.278, 7.29, 15.755], [6.269, 4.198, 18.064], [2.502, 9.104, 18.721], [6.676, 1.325, 15.219], [2.533, 5.059, 15.424], [4.574, 5.877, 17.802], [4.199, 8.714, 18.417], [7.717, 10.67, 17.72], [4.134, 2.288, 16.764], [0.941, 6.544, 16.137], [5.174, 3.529, 16.069], [1.52, 3.628, 15.386], [2.507, 4.206, 18.729], [1.412, 10.407, 18.006]]}, "run_times": ["melt and quench of 2 cells with the learned potential PET-MAD, 64 runs (164 atoms): 2,429 to 6,359 s each on 4 vCPUs (AMD EPYC, Intel Xeon).", "r²SCAN relaxation in VASP, 128 runs (164 atoms): 1,006 to 4,947 s each on 16 vCPUs (AMD EPYC, Intel Xeon).", "HSE06 single point in VASP, 4 runs (164 atoms): 1,212 to 1,855 s each on 16 vCPUs (AMD EPYC)."]}